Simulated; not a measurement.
{"formula": "Ti5TaIr2", "space_group": "P-4m2", "property": "Bader charges", "method": {"name": "r²SCAN, with Bader's analysis of the density", "program": "our DFT code", "known_error": "In our tests on over 100 crystals, our DFT code's and VASP's mean charges of an element differed by 0.01 e in the median, and by about 0.3 e at most, in perchlorates, where our DFT code's match a calculation with all the electrons."}, "notes": ["Sites are numbered by element in the order of the structure's list, and are given only where an element's atoms differ by 0.05 e or more.", "A Bader charge is not an oxidation state: in a salt it's usually smaller, and in an alloy it also counts how the atoms share the space.", "Our own script averages the atoms' charges, and gives any maximum of the density on a bond between two like atoms of a non-metal or metalloid to those atoms.", "Electrons between the atoms, as in an electride, count as an atom's unless the density has a maximum there.", "The values leave out spin–orbit coupling."], "caution": "The crystal's structure or ground state is in some doubt; see the notes after the results.", "values": {"mean_charges_e": {"Ti": 1.05, "Ta": 0.32, "Ir": -2.79}, "charges_of_unlike_sites_e": {"Ti1": 1.13, "Ti2": 1.03}, "mean_basin_volumes_Å3": {"Ti": 11.1, "Ta": 17.2, "Ir": 26.9}}, "structure": {"cell": {"a": 5.029, "c": 5.01}, "sites": [["Ti", "1a", 0, 0, 0], ["Ti", "4k", 0.2496, 0.5, 0.2467], ["Ta", "1d", 0, 0, 0.5], ["Ir", "2g", 0, 0.5, 0.746]], "relaxed_in": "r²SCAN", "starting_structure": "a calculated one from the Open Quantum Materials Database"}, "ground_state": {"method": "r²SCAN", "program": "our DFT code", "energy_above_hull_meV_per_atom": 0, "magnetic_order": "antiferromagnetic", "kind_of_order_is_decided_in_this_method": false}, "notes_on_the_results": {"notes": ["The remaining notes are on the crystal's structure and ground state.", "The magnetic order is undecided, since the lowest states are too close to rank with confidence. DFT often gives a metal weak moments that the real one lacks, so this one's may not be real."]}, "run_times": {"this_property": ["Our DFT code, r²SCAN single point with Bader charges (16 atoms, 384 k-points, spin-polarised): 88 s on 16 vCPUs (AMD EPYC)."]}}